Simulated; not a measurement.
{"formula": "Y2MgS4", "space_group": "Fd-3m", "property": "effective masses", "method": {"name": "r²SCAN without spin–orbit coupling or phonons, as the bare bands' conductivity masses, averaged over each edge's carriers at 300 K", "program": "The DFT code and BoltzTraP2 26.3.1", "known_error": "In our tests against HSE06 with spin–orbit coupling, r²SCAN's mean masses were 8% off for the electrons of 12 semiconductors and 13% off for the holes of nine, which were mostly too light."}, "notes": ["The distance to the next band is the least at one k-point, among the states within 0.1 eV of the edge.", "Spin–orbit coupling splits a degenerate valence top, and in our tests on nine cubic crystals made the holes' density-of-states mass 1.8 times lighter.", "The remaining notes are on the crystal's structure and ground state.", "The gap in r²SCAN is typically 20 to 30% too narrow, by our tests."], "structure": {"origin_choice": 2, "cell": {"a": 11.141}, "sites": [["Y", "16c", 0, 0, 0], ["Mg", "8b", 0.375, 0.375, 0.375], ["S", "32e", 0.2456, 0.2456, 0.2456]], "relaxed_in": "r²SCAN", "starting_structure": "a calculated one from the Materials Project"}, "values": {"electron_mass_mₑ": 0.48, "electron_density_of_states_mass_mₑ": 0.47, "effective_density_of_conduction_states_at_300_K_per_cm3": 8e+18, "conduction_bottom_at": "Γ", "distance_to_the_next_conduction_band_eV": 0.41, "hole_mass_mₑ": 1.3, "hole_density_of_states_mass_mₑ": 3.0, "effective_density_of_valence_states_at_300_K_per_cm3": 1.3e+20, "valence_top_at": "Γ", "distance_to_the_next_valence_band_eV": 0.0}, "ground_state": {"method": "r²SCAN", "program": "dft", "energy_above_hull_meV_per_atom": 11, "magnetic_order": "none"}, "notes_on_the_results": {"notes": ["Three bands meet at the valence top."]}, "run_times": {"this_property": ["r²SCAN single point with band energies, 2 runs (14 atoms, 3×3×3 k-mesh): 20 s (bands at 16 k-points) and 23 s (bands at 18 k-points) on 4 vCPUs (Intel Xeon).", "r²SCAN single point with band energies, 4 runs (14 atoms, 3×3×3 k-mesh): from 7 s (bands at 77 k-points) to 16 s (bands at 320 k-points) on 16 vCPUs (AMD EPYC), summing to 50 s.", "BoltzTraP2, band interpolation and Boltzmann transport (14 atoms, 6 bands, 174 irreducible k-points): 6 s on 4 vCPUs (AMD EPYC).", "Together these used 17 vCPU-minutes."]}}